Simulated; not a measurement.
{"formula": "Li2(NH3BH3)(BH4)2", "space_group": "Pnma", "property": "effective masses", "method": {"name": "r²SCAN without spin–orbit coupling or phonons, as the bare bands' conductivity masses, averaged over each edge's carriers at 300 K", "program": "The DFT code and BoltzTraP2 26.3.1", "known_error": "We have no test on bands as narrow as its holes', whose masses depend strongly on the functional, and whose real carriers often hop as small polarons, while in our tests the electrons' masses of 12 semiconductors were 8% off HSE06's."}, "notes": ["A carrier's mass is the harmonic mean over directions.", "The distance to the next band is the least at one k-point, among the states within 0.1 eV of the edge.", "Coordinates of k are in the reciprocal axes of the conventional cell.", "The remaining notes are on the crystal's structure and ground state.", "The gap in r²SCAN is typically 20 to 30% too narrow, by our tests."], "structure": {"cell": {"a": 8.092, "b": 12.308, "c": 6.314}, "sites": [["Li", "8d", 0.169, 0.0775, 0.0231], ["B", "4c", 0.2176, 0.25, 0.8027], ["B", "8d", 0.094, 0.5723, 0.7749], ["N", "4c", 0.1441, 0.25, 0.5698], ["H", "4c", 0.1037, 0.25, 0.93], ["H", "4c", 0.2364, 0.25, 0.4599], ["H", "8d", 0.0477, 0.069, 0.2892], ["H", "8d", 0.0724, 0.1838, 0.5381], ["H", "8d", 0.0991, 0.5807, 0.9678], ["H", "8d", 0.1624, 0.0115, 0.7186], ["H", "8d", 0.1626, 0.6515, 0.701], ["H", "8d", 0.1961, 0.6701, 0.3214]], "relaxed_in": "r²SCAN", "starting_structure": "a calculated one from the Open Quantum Materials Database"}, "values": {"electron_mass_mₑ": 1.6, "electron_masses_by_direction_mₑ": {"along a": 1.2, "along c": 1.4, "along b": 3.5}, "electron_density_of_states_mass_mₑ": 3.6, "effective_density_of_conduction_states_at_300_K_per_cm3": 1.7e+20, "conduction_bottom_at": "near k = (0, 0, 0.29)", "distance_to_the_next_conduction_band_eV": 0.0, "hole_mass_mₑ": 3.4, "hole_masses_by_direction_mₑ": {"along b": 1.6, "along a": 6.0, "along c": 11}, "hole_density_of_states_mass_mₑ": 6.4, "effective_density_of_valence_states_at_300_K_per_cm3": 4.1e+20, "valence_top_at": "near k = (0, 0, 0.29)", "distance_to_the_next_valence_band_eV": 0.0}, "ground_state": {"method": "r²SCAN", "program": "dft", "energy_above_hull_meV_per_atom": 18, "magnetic_order": "none"}, "run_times": {"this_property": ["r²SCAN single point with band energies, 7 runs (80 atoms, 18 k-points): from 10 s (bands at 1 k-point) to 98 s (bands at 320 k-points) on 16 vCPUs (Intel Xeon), summing to 4.5 min.", "BoltzTraP2, band interpolation and Boltzmann transport (80 atoms, 14 bands, 433 irreducible k-points): 8 s on 4 vCPUs (AMD EPYC).", "Together these used 73 vCPU-minutes."]}}